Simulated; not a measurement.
{"property": "adsorption energy", "adsorbate": "CH4", "adsorbate_name": "methane", "adsorbate_formula": "CH4", "surface": "a free monolayer of MoSe₂", "series": ["Adsorption of the hydrides of C, N, O and F on a free monolayer of MoSe₂, changing the element", "Adsorption of CH4 on layered materials, changing the material"], "definition": "The energy of the slab with one adsorbate, less those of the relaxed clean slab and the free adsorbate, so that a negative one means binding. It has no zero-point, thermal or spin–orbit term.", "method": "Plane-wave PAW DFT, with a dipole correction and Gaussian smearing of 0.01 eV, extrapolated to none. r²SCAN+rVV10 relaxed the slabs at a cutoff of 570 eV with a shifted 2×2 mesh. rev-vdW-DF2, RPBE-D3, HSE06-D3 and ωB97M-V are self-consistent single points on those structures, at 510 eV (570 for ωB97M-V). D3 is the dftd3 library's, with zero damping for RPBE and Becke–Johnson damping for HSE06. The free adsorbate is in a box, at Γ. The DFT code's cutoffs are the middle of a smooth edge, and its single points have its search for lower electronic states. The slab's runs have no spin, and that with the adsorbate was tested for a magnetic state.", "slab": "The sheet has the bulk crystal's lattice, and one atom is held so that it can't drift. Its cell has 32 Se and 16 Mo, and one adsorbate on one side, which is 0.66 per nm².", "search": "The learned potential PET-MAD with D3 proposed poses from 80 starts and 48 further moves. DFT took a few steps in 10 trials, and went on to relax 4. The search was for the whole molecule, and didn't look for its reactions, whose products may lie much lower. Starts were put in contact, so a barrier may lie between the gas and a structure here.", "known_errors": "Against 9 measured energies of hydrocarbons, N₂ and CO on graphite or graphene, r²SCAN+rVV10 passed our check. It missed them by 0.01 eV on average (3% of their mean), and changes between like cases by 0.02 eV (7%). The other methods' errors in the energies were 6% in rev-vdW-DF2 and 6% in RPBE-D3. No other layered crystal was checked, so this case counts as unchecked. In 76 adsorptions of molecules on silicon and, less often, its oxide and nitride, mostly weak ones, the mean differences from our values corrected to CCSD(T) were 8% (0.05 eV) for r²SCAN+rVV10, 10% for rev-vdW-DF2, 12% for ωB97M-V, 15% for RPBE-D3 and 17% for HSE06-D3. In 70 random cases, two searches that were at least as thorough as this one differed by over 0.05 eV in five (by up to 1.2 eV, or about 50%), and in a sixth only one of them found a minimum with the molecule whole. So a lower structure is missed in a few per cent or more. In 25 cases, 1.3 to 2 times the area moved the energy by 0.02 eV on average (1%), and 0.19 at most. In 27 cases on nine crystalline faces, a slab half as thick again moved it by 0.01 eV on average (1%) and 0.08 at most, but on rutile TiO₂(110) the thickness moved it by up to 0.3 eV (12%).", "adsorption_energy_eV": {"r²SCAN+rVV10": -0.12, "rev-vdW-DF2": -0.11, "RPBE-D3": -0.15, "HSE06-D3": -0.18, "ωB97M-V": -0.14}, "agreement": "The 5 functionals agree on the sign. They span 0.07 eV, or 58% of r²SCAN+rVV10's value.", "in_r²SCAN+rVV10": {"geometry": {"about": "A bond here is a distance within 0.4 Å of the sum of two covalent radii, or 0.3 Å with H.", "binding": "No atom of it is within bonding distance of the surface, and it has no ordinary hydrogen bond.", "pair_that_comes_nearest_to_a_bond_ang": {"adsorbate C to surface Se": 3.87}, "height_of_its_lowest_C_over_the_outermost_Se_ang": 3.38, "its_most_changed_bonds_free_and_adsorbed_ang": {"C–H": [[1.087, 1.089], [1.087, 1.089], [1.088, 1.089], [1.088, 1.088]]}, "largest_move_in_the_slab_but_for_H_ang": {"Se": 0.0}, "shortest_distance_to_its_periodic_images_ang": 11.44}, "parts_of_the_energy_eV": {"straining_the_slab": 0.0, "straining_the_adsorbate": 0.0, "joining_the_two_in_those_shapes": -0.12}, "rVV10's_term_within_the_whole_eV": -0.09, "bader_charges_e": {"net_on_the_adsorbate's_atoms": -0.01}, "dipole_of_the_free_adsorbate_debye": 0.0, "shift_of_the_vacuum_level_on_adsorption_eV": -0.02, "vibrations": {"about": "Harmonic and unscaled. The slab is fixed. Modes against the surface are rough, and those under 100 cm⁻¹ aren't listed.", "free_per_cm": [3151, 3149, 3149, 3031, 1561, 1561, 1326, 1325, 1325], "adsorbed_per_cm": [3143, 3137, 3136, 3019, 1551, 1551, 1321, 1321, 1318, 105], "change_of_zero_point_energy_on_adsorption_eV": 0.02}, "structure": {"about": "In Å, from the slab's nearest atom, with z along the outward normal.", "cell_ang": [[13.222, 0.0, 0.0], [-6.611, 11.45, 0.0], [0.0, 0.0, 20.0]], "adsorbate": ["C 1.62 -0.93 3.38", "H 2.51 -1.45 3.03", "H 1.63 0.09 3.01", "H 1.62 -0.92 4.47", "H 0.73 -1.44 3.02"], "nearest_atoms_of_the_slab": ["Se 0.00 0.00 0.00", "Se 3.31 0.00 0.00", "Se 1.65 -2.87 0.00", "Se 1.65 2.86 0.00", "Se -1.65 -2.86 0.00", "Se 4.96 -2.86 0.00", "Mo 1.65 0.95 -1.65", "Mo 0.00 -1.91 -1.65", "Mo 3.31 -1.91 -1.65", "Se -1.65 2.86 0.00"]}}, "orbital_levels_from_the_vacuum_eV": {"about": "A thin slab's edges differ from a thick crystal's, and may be those of either face. An empty level within 1.2 eV of the vacuum is left out.", "r²SCAN+rVV10": {"clean_slab_over_the_whole_zone": {"highest_filled": -5.58, "lowest_empty": -4.02}, "free_adsorbate": {"highest_filled": -9.78}, "with_the_adsorbate_on_the_mesh": {"highest_filled": -5.6, "lowest_empty": -3.95, "shares_of_those_on_the_adsorbate": [0.0, 0.0]}}, "HSE06": {"clean_slab_over_the_whole_zone": {"highest_filled": -5.73, "lowest_empty": -3.82}, "free_adsorbate": {"highest_filled": -10.58}, "with_the_adsorbate_on_the_mesh": {"highest_filled": -5.76, "lowest_empty": -3.75, "shares_of_those_on_the_adsorbate": [0.0, 0.0]}}}, "runs_below": "They are those on the slab with its adsorbate, and any that ran out of memory. The references' had like inputs, and are left out with their warnings. The first steps were stopped after six on purpose, which the DFT code can call a failure.", "run_times": ["search for poses with the learned potential PET-MAD-S 1.6.0 and D3 (53 atoms): 254 s on 16 vCPUs (Intel Xeon).", "r²SCAN+rVV10 first steps from several poses in the DFT code, 3 runs (53 atoms): 376 to 575 s each on 8 vCPUs (AMD EPYC).", "r²SCAN+rVV10 relaxation, 3 runs (53 atoms): 112 to 135 s each on 8 vCPUs (Intel Xeon).", "r²SCAN+rVV10 forces at displaced structures, for vibrations, in the DFT code (53 atoms): 1,394 s on 8 vCPUs (AMD EPYC).", "r²SCAN+rVV10 single point, 2 runs (53 atoms): 1,035 to 1,400 s each on 8 vCPUs (Intel Xeon).", "rev-vdW-DF2 and RPBE single points (53 atoms): 64 s on 8 vCPUs (AMD EPYC).", "run in the DFT code that needed more memory, 2 runs: 701 to 998 s each on 8 vCPUs (AMD EPYC).", "HSE06 single point (53 atoms): 888 s on 16 vCPUs (Intel Xeon).", "ωB97M-V single point (53 atoms): 7,874 s on 16 vCPUs (Intel Xeon)."]}